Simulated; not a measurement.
{"formula": "Na3Tl3CoO8", "space_group": "R-3m", "property": "orbital make-up of the electronic states", "method": {"name": "r²SCAN, with Löwdin's projections of the states", "program": "our DFT code", "known_error": "In our tests on 61 crystals, our DFT code and VASP agreed within 0.05 eV on a centre and 1 point on a share nine times in ten, but another choice of orbitals often changes a share by 10 to 60% of itself, and typically moves a centre by 0.1 eV, or by 0.3 for an early metal's d and 0.7 for a metal's p."}, "notes": ["Our DFT code projects the states on free atoms' orbitals, made orthogonal by Löwdin's method, and our own script averages over energy, so counts and shares are approximate.", "A shell's centre is the mean energy of the middle 80% of its filled states, over all its element's atoms, and its marks are the means around their 10% and 90% points. Its count includes its share of the bonds, so a formally empty shell has one too.", "What a shell has below the lowest energy that is counted, as in the 2s bands of N, O and F, is left out, so its count can be short.", "Energies are from the valence-band top, and states are counted down to −12 eV, or −17 for Tl 6s. A shell may have gaps between its marks, so its centre is a mean and needn't be a level. Weight in a distant band can pull a mark far out, and the centre too.", "The shares of the highest filled and the lowest empty state are means over any states that are degenerate with them. Those within 0.3 eV can differ, since a flatter band nearby can outweigh that state.", "The rest of the states lies in shells that aren't named, such as most elements' outer s, or in no orbital, as between the atoms. Most metals' empty p shells aren't projected on, so their neighbours' counts and shares take in part of that weight.", "These states are calculated without spin–orbit coupling, which would split Tl 6p.", "The remaining notes are on the crystal's structure and ground state.", "r²SCAN can choose the wrong magnetic order, or give one to a crystal that really has none."], "caution": "The crystal's structure or ground state is in some doubt; see the notes after the results.", "structure": {"cell": {"a": 6.53, "c": 16.323}, "sites": [["Na", "9d", 0.5, 0, 0.5], ["Tl", "9e", 0.5, 0, 0], ["Co", "3a", 0, 0, 0], ["O", "6c", 0, 0, 0.2566], ["O", "18h", 0.1403, 0.8597, 0.065]], "relaxed_in": "r²SCAN", "starting_structure": "a calculated one from the Alexandria database"}, "values": {"filled_shells": {"Tl 6s": {"electrons_per_atom": 0.8, "centre_eV": -5.49, "lower_mark_eV": -6.0, "upper_mark_eV": -3.3}, "Tl 6p": {"electrons_per_atom": 0.7, "centre_eV": -3.26, "lower_mark_eV": -5.6, "upper_mark_eV": -1.2}, "Co 3d": {"electrons_per_atom": 6.9, "centre_eV": -2.65, "lower_mark_eV": -4.6, "upper_mark_eV": -0.3}, "O 2p": {"electrons_per_atom": 5.0, "centre_eV": -2.31, "lower_mark_eV": -5.0, "upper_mark_eV": -0.6}}, "shares_within_0.3_eV_of_the_valence_band_top_percent": {"O 2p": 50, "Co 3d": 44, "Tl 6p": 1, "Tl 6s": 1, "the rest": 3}, "shares_within_0.3_eV_of_the_conduction_band_bottom_percent": {"Co 3d": 60, "O 2p": 25, "Tl 6s": 9, "Tl 6p": 1, "the rest": 5}, "shares_of_the_highest_filled_state_percent": {"O 2p": 59, "Co 3d": 35, "Tl 6s": 2, "the rest": 4}, "shares_of_the_lowest_empty_state_percent": {"Co 3d": 36, "O 2p": 31, "Tl 6s": 16, "the rest": 18}, "other_spins_edge_below_the_valence_band_top_eV": 0.24, "other_spins_edge_above_the_conduction_band_bottom_eV": 0.73, "top_and_bottom_have_opposite_spins": false}, "ground_state": {"method": "r²SCAN", "program": "our DFT code", "energy_above_hull_meV_per_atom": 56, "magnetic_order": "ferromagnetic", "kind_of_order_is_decided_in_this_method": false}, "notes_on_the_results": {"notes": ["The remaining notes are on the crystal's structure and ground state.", "The magnetic order is undecided, since the lowest states are too close to rank with confidence.", "Without a U, the gap in r²SCAN of a compound with moments on an open d shell can be several times too narrow."]}, "run_times": {"this_property": ["Our DFT code, r²SCAN single point with density of states (15 atoms, 6×6×6 k-mesh, 11×11×11 k-mesh for the density of states, spin-polarised): 66 s on 16 vCPUs (Intel Xeon)."]}}